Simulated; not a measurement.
{"formula": "CaTiO3", "space_group": "Pnma", "property": "vacancy", "of": {"defect": "Ti vacancy", "charge": 0}, "method": {"name": "r²SCAN supercell, relaxed in a fixed cell", "program": "dft", "known_error": "In 25 pure metals the vacancy's energy was 0.3 eV from the measured one on average and up to 1.1 eV off, and five vacancies other than O's in compounds with a gap were 0.2 to 1.1 eV too low; no alloy or metallic compound was checked, and of magnetic compounds only two oxides, whose O vacancies were 0.3 and 0.9 eV too high."}, "notes": ["It is in a supercell of 80 atoms that repeats every 10.7 Å.", "In the compound the chemical potential of Ti is at most its element's, and wherever it is lower, the vacancy costs less by as much.", "Only the neutral defect was calculated, though in a crystal with a gap a charged one may cost less.", "The remaining notes are on the crystal's structure and ground state.", "The gap in r²SCAN is typically 20 to 30% too narrow, by our tests."], "caution": "Some of these results are doubtful; see the notes after them.", "structure": {"cell": {"a": 5.451, "b": 7.624, "c": 5.362}, "sites": [["Ca", "4c", 0.042, 0.25, 0.4913], ["Ti", "4a", 0, 0, 0], ["O", "4c", 0.481, 0.25, 0.5768], ["O", "8d", 0.21, 0.5403, 0.7094]], "relaxed_in": "r²SCAN", "starting_structure": "a measured one from the Crystallography Open Database"}, "values": {"formation_energy_with_its_atom_put_in_its_element_eV": 14.09, "element_as": "ω-Ti (space group P6/mmm, lower in r²SCAN than its usual form)", "change_of_net_moment_muB": 0.0}, "ground_state": {"method": "r²SCAN", "program": "dft", "energy_above_hull_meV_per_atom": 0, "magnetic_order": "none"}, "notes_on_the_results": {"notes": ["With no atom moved, it would take 18.95 eV in a run without spin, and perhaps far less with spin.", "Relaxing moves the nearest atoms: 6 O by between 0.85 Å inwards and 0.20 Å outwards. That counts only the distance from the site, and the whole move is up to 1.63 Å. The distances that shorten by 0.4 Å or more, to under 3.6 Å, are 2 O–O from 2.77 to 1.45 Å, 1 Ca–O from 4.41 to 2.96 Å, 1 Ca–O from 4.63 to 3.36 Å, 1 O–Ti from 3.96 to 3.20 Å, 1 O–Ti from 4.10 to 3.42 Å, 1 O–O from 2.76 to 2.35 Å and 2 more, which may include new bonds.", "The crystal's gap in r²SCAN is 2.83 eV, and the vacancy leaves 2.0 electrons in it, about 0.6 eV above the valence band.", "One Ti lies 7.6 Å away, about as far as the supercell reaches, yet its bond to one O, which is 5.8 Å from the defect, goes from 1.98 to 2.10 Å. So the distortion may be that of the defect and its copies together, and a lone one's may differ. A learned potential (PET-OMat) gave DFT its first guess. It also pushed the atoms around this vacancy to look for other minima, and the lowest that it reached in that way led DFT to the form that counts. Such a search can miss a still lower one. Six further starting structures for DFT had a new bond or two between the vacancy's anions. Those gave no clearly lower form. Also relaxed: the same site from a starting structure with bonded anions, 0.17 eV higher (its largest move is O's 1.58 Å, its shortest new contact is O–O at 1.45 Å and its highest filled level lies about 0.8 eV above the valence band); the same site from a starting structure with bonded anions, 0.22 eV higher (its largest move is O's 1.53 Å, its shortest new contact is O–O at 1.43 Å and its highest filled level lies about 0.8 eV above the valence band); the same site from a starting structure with bonded anions, 1.00 eV higher (its largest move is O's 1.66 Å and its shortest new contact is O–O at 1.40 Å); the same site from a starting structure with bonded anions, 1.42 eV higher; the same site from the undistorted crystal, 2.16 eV higher."]}, "run_times": {"this_property": ["The learned potential PET-OMat, relaxations of a supercell with a vacancy (79 atoms, 1 defect position): 52 s on 16 vCPUs (Intel Xeon).", "r²SCAN relaxation in a fixed cell, 10 runs (8 k-points): from 30 s (79 atoms, 7 steps) to 2.3 min (79 atoms, 22 steps) on 16 vCPUs (AMD EPYC), summing to 14 min.", "r²SCAN single point, 20 runs: from 21 s (79 atoms, 8 k-points) to 50 s (79 atoms, 8 k-points, spin-polarised) on 16 vCPUs (AMD EPYC), summing to 13 min.", "r²SCAN single point, 2 runs (20 atoms): 10 s (32 k-points) and 14 s (64 k-points) on 4 vCPUs (AMD EPYC).", "Together these used 7.5 vCPU-hours.", "Its runs, timed or not, include those on the perfect crystal, but not any shared ones behind its element's energy."]}}